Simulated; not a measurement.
{"formula": "V4Ru5Zn", "space_group": "P4/mmm", "property": "magnetocrystalline anisotropy and orbital moments", "method": {"name": "r²SCAN with spin–orbit coupling, in the projected form, by second variation, summed by tetrahedra", "program": "dft", "known_error": "On 20 ferromagnetic metals in our tests, given their measured structures and orders, it had the measured easy direction for 16 and the anisotropy constant within a factor of two for 10, but another order can reverse its sign. r²SCAN has no unique form for spins that can tilt. On 60 random magnets with small cells, in the DFT code but with smearing, older PAW data and coarser k-meshes, the spin–orbit part in its multicollinear form, which we trust less, differed from the projected form's by a median of 21%, and had the other sign for 6. In the projected form, second variation came within 10% of self-consistent runs for 56 of the 58 of those that had both."}, "notes": ["The anisotropy is for 0 K, and includes the dipolar energy. We haven't tested the orbital moments against measurements.", "An element's sites are numbered as they come in the structure."], "caution": "The crystal's structure or ground state is in some doubt; see the notes after the results.", "values": {"anisotropy_constant_MJ_per_m3": 0.12, "anisotropy_energy_meV_per_magnetic_atom": 0.025, "easy_axis": "c", "direction_is_clear_of_the_k_point_error": true, "spin_magnetisation_T": 0.12, "orbital_moments_μB": {"spins along c": {"V2": -0.004, "Ru1": 0.007, "Ru2": 0.009, "Ru3": 0.007}, "spins along a": {"V2": -0.005, "Ru1": 0.007, "Ru2": 0.008, "Ru3": 0.007}}}, "structure": {"cell": {"a": 2.99, "c": 14.962}, "sites": [["V", "2g", 0, 0, 0.1009], ["V", "2g", 0, 0, 0.3059], ["Ru", "1c", 0.5, 0.5, 0], ["Ru", "2h", 0.5, 0.5, 0.1977], ["Ru", "2h", 0.5, 0.5, 0.3935], ["Zn", "1b", 0, 0, 0.5]], "relaxed_in": "r²SCAN", "starting_structure": "a calculated one from the Open Quantum Materials Database"}, "ground_state": {"method": "r²SCAN", "program": "dft", "energy_above_hull_meV_per_atom": 19, "magnetic_order": "ferromagnetic", "kind_of_order_is_decided_in_this_method": false}, "notes_on_the_results": {"notes": ["Spin–orbit coupling is added to the collinear state by second variation. In r²SCAN the spin moments within atomic spheres are V1 0.56, V2 0.36, Ru1 −0.07, Ru2 −0.12, Ru3 −0.12 μB.", "The easy axis is c. Spins at right angles to it, along a, cost 0.0245 meV per magnetic atom more, so K = 0.117 MJ/m³, to within about 0.020 from the k-points and how they are summed.", "In meV per magnetic atom, the energy along a less that along c is made of +0.0280 from spin–orbit coupling in second variation with smearing, −0.0026 from removing the smearing and −0.0008 from the dipolar fields between the atoms (without a sample's shape). Half the change in each element's spin–orbit energy is V −0.0029, Ru +0.0301, Zn +0.0001. That splits what two elements cause together equally between them, and would add up to the first part if second order were exact.", "Orbital moments are means over a site's atoms, projected on orthogonalised (Löwdin) atomic orbitals, in second variation, and positive where parallel to the atom's spin.", "The anisotropy field 2|K|/M would be 2.37 T and the hardness 3.08, but no field, magnetic hardness or energy product is given as a value where μ₀M is under 0.2 T.", "The dipolar part is summed over the spin density of the run without spin–orbit coupling. It leaves out each atom's field on itself, taking an atom to be all the points that lie nearest to it.", "In its projected form, r²SCAN sees the spin density only along the direction that is being tested, so a tilt of the spins away from that direction has no exchange field.", "The finest k-mesh has 4,056 points. The directions' energies are summed on it by tetrahedra, which have no smearing but converge more slowly with the k-mesh. The density, the spin and orbital moments and the elements' shares have a Gaussian smearing of 0.1 eV. The PAW data and the cutoff, of 495 eV, are the defaults of the DFT code.", "The remaining notes are on the crystal's structure and ground state.", "The magnetic order is undecided, since the lowest states are too close to rank with confidence. DFT often gives a metal weak moments that the real one lacks, so this one's may not be real."]}, "run_times": {"this_property": ["r²SCAN single point (10 atoms, 507 k-points, spin-polarised): 30 s on 4 vCPUs (Intel Xeon).", "NumPy and SciPy, dipolar sum over the spin density: 5 s on 4 vCPUs (Intel Xeon).", "r²SCAN single point with force-theorem magnetic anisotropy, continued from the converged state (10 atoms, 507 k-points, 4,056-point k-mesh for the non-self-consistent bands, spin-polarised): 4.9 min on 4 vCPUs (Intel Xeon).", "Together these used 22 vCPU-minutes."]}}